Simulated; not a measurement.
{"formula": "Zr3Cu2Zn4", "space_group": "Cccm", "property": "Bader charges", "method": {"name": "r²SCAN, with Bader's analysis of the density", "program": "our DFT code", "known_error": "In our tests on over 100 crystals, our DFT code's and VASP's mean charges of an element differed by 0.01 e in the median, and by about 0.3 e at most, in perchlorates, where our DFT code's match a calculation with all the electrons."}, "notes": ["A Bader charge is not an oxidation state: in a salt it's usually smaller, and in an alloy it also counts how the atoms share the space.", "Our own script averages the atoms' charges, and gives any maximum of the density on a bond between two like atoms of a non-metal or metalloid to those atoms.", "Electrons between the atoms, as in an electride, count as an atom's unless the density has a maximum there."], "caution": "The crystal's structure or ground state is in some doubt; see the notes after the results.", "values": {"mean_charges_e": {"Zr": 1.41, "Cu": -0.82, "Zn": -0.65}, "mean_basin_volumes_Å3": {"Zr": 15.3, "Cu": 16.9, "Zn": 17.1}}, "structure": {"cell": {"a": 7.414, "b": 12.843, "c": 6.229}, "sites": [["Zr", "4a", 0, 0, 0.25], ["Zr", "8h", 0, 0.3284, 0.25], ["Cu", "8l", 0.1678, 0.1663, 0], ["Zn", "8l", 0.1652, 0.4984, 0], ["Zn", "8l", 0.1662, 0.8349, 0]], "relaxed_in": "r²SCAN", "starting_structure": "a calculated one from the Alexandria database"}, "ground_state": {"method": "r²SCAN", "program": "our DFT code", "energy_above_hull_meV_per_atom": 65, "magnetic_order": "ferrimagnetic", "kind_of_order_is_decided_in_this_method": false}, "notes_on_the_results": {"notes": ["The remaining notes are on the crystal's structure and ground state.", "The crystal lies 65 meV per atom above another structure of this formula, one from our own calculations in space group P-6.", "The magnetic order is undecided, since the lowest states are too close to rank with confidence. DFT often gives a metal weak moments that the real one lacks, so this one's may not be real."]}, "run_times": {"this_property": ["Our DFT code, r²SCAN single point with Bader charges (18 atoms, 300 k-points, spin-polarised): 1.9 min on 16 vCPUs (Intel Xeon)."]}}